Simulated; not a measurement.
{"subject": "Diffusion of Ta along the Σ19 (116)[1-10] symmetric tilt boundary of Mo (bcc)", "series": ["Solutes and the host's own atoms diffusing along the Σ19 (116)[1-10] symmetric tilt boundary of Mo (bcc), in which the moving element changes", "Diffusion of Ta along grain boundaries of Mo (bcc), in which the boundary changes", "Diffusion of Ta along the Σ19 (116)[1-10] symmetric tilt boundary of metals, in which the host changes"], "method": "Plane-wave PAW r²SCAN, at a cutoff of 450 eV, with no spin–orbit coupling, zero-point energy, tunnelling or entropy. The periodic cell has 108 sites and one defect, 8.2 Å from its images. Its size is fixed, as are the atoms at its second boundary, 14.1 Å away. The perfect crystal's cell has 128 sites, and meshes that are about as dense. A learned potential proposed the defect's forms and the hops between them, some of several atoms at once, within about 4.5 Å of the boundary. An optimiser of ours then relaxed on r²SCAN's forces the forms that might be lowest, and the forms and saddles of the lowest routes, aiming at 0.03 eV/Å, on 6 k-points and with a Gaussian smearing of 0.25 eV. Those runs had no spin. It passed by those of the host's hops that the potential, corrected by the case's DFT results, put about 0.3 eV or more under their route's top. For some lesser hop it found only a path that stays under the route's top, and no saddle. Hops in which atoms pass from site to site in a ring round the cell were left out. Each relaxed hop was traced from end to end, in steps that move no atom by more than about 1 Å, so a short one may have no points but its ends and its top. No frequencies were calculated. Each energy is a single point on 32 k-points, with a search for lower electronic states, extrapolated from a smearing of 0.15 eV. There the program solves a few k-points and interpolates to the rest, and the search's trials take a coarser mesh. The other methods are such single points on r²SCAN's deciding structures, on 32 k-points, scaled to their own volume of Mo: PBEsol (300 eV, lengths × 0.9932) and RPBE (300 eV, lengths × 1.008). Lengths, charges and moments are r²SCAN's. A route is a chain of hops that carries Ta on without end, at least partly along the named direction, and its migration barrier is its highest point over that defect's lowest form. A guest and its vacancy or extra atom travel together, within about half the cell's width, so routes on which they part are left out. Each activation energy counts from the lowest state in its own cell, so where the boundary binds the mover it can have a higher one than the crystal and still carry more. An activation energy adds the cost of forming that defect from the lowest state of Ta in the same cell, with the host's atoms taken from or given to the perfect crystal.", "known_errors": "In random cases without a gap, a second search, twice as hard and on another potential, changed the easiest direction's value by 0.03 eV on average (2% of the mean value), and by over 0.1 eV in 4 of 32, and the other direction's by 0.02 eV on average (1% of the mean value), and by over 0.1 eV in 3 of 32. In tests, mostly of metals' grain boundaries, a new search in a cell of about twice the area changed the easiest direction's value by 0.15 eV on average (8% of the mean value), and by over 0.1 eV in 7 of 12, and the other direction's by 0.13 eV on average (6% of the mean value), and by over 0.1 eV in 3 of 11. One ordered boundary or interface at 0 K isn't a real one, which is more disordered and has many routes.", "lab_check": "This sort missed its lab check, of activation energies in metals. Differences between guests in one metal were off by 0.41 eV, or 148% of their measured size. Differences between metals' self-diffusion were off by 0.50 eV, or 54% of their measured size. Most guests' measurements are of the triple product, which includes segregation, and were compared with the route's top over the guest in the perfect crystal. The median of three of our higher-energy boundaries stood for a polycrystal. Each was taken in its easiest direction, though a real polycrystal needs the harder ones too.", "clean_boundary": {"method": "r²SCAN", "crystal": "bcc", "sigma": 19, "disorientation_deg": 26.53, "energy_J_m2": 2.155, "excess_volume_A": 0.3, "work_of_separation_J_m2": 4.65, "roomiest_hole_radius_A": 2.23, "roomiest_hole_radius_in_the_bulk_A": 1.76, "repeat_in_coincidence_cells": 1, "found_by": "A search of 2,052 trials on interatomic potentials, ranked by the learned PET-MAD, varied the grains' slide, the boundary's number of atoms and its repeat, at the crystal's composition. r²SCAN relaxed the lowest candidates, and this is the lowest of those that ended soundly, or the simplest that ties with it. Another form lies within 3% of its energy."}, "doubts": ["Some of these results are doubtful; see the notes after them."], "in_the_perfect_crystal": [{"defect": "Ta on a site", "searched": {"PET-MAD": {"starts": 5, "forms": 1}, "r²SCAN": {"forms": 1}}, "forms": [{"form": "A", "Ta": {"neighbours_A": {"Mo": [2.75, 2.75, 2.75, 2.75, 2.75, 2.75, 2.75, 2.75, 3.15, 3.15, 3.15, 3.15, 3.15, 3.16]}, "next_atom_beyond_those_A": 4.46, "Voronoi_volume_A3": 15.9, "from_the_nearest_Mo_site_A": 0.0, "Bader_charge_e": 0.61}, "over_the_lowest_form_eV": {"r²SCAN": 0.0}}], "lowest_form_over_the_lowest_state_of_Ta_here_eV": {"r²SCAN": 0.0, "PBEsol": 0.0, "RPBE": 0.0}}, {"defect": "Ta in place of Mo, with one Mo vacancy", "searched": {"PET-MAD": {"starts": 25, "forms": 6, "paths": 16}, "r²SCAN": {"forms": 5, "paths": 3, "further_tops_looked_at": 1}}, "forms": [{"form": "A", "Ta": {"neighbours_A": {"Mo": [2.75, 2.75, 2.75, 2.75, 2.75, 2.75, 2.76, 2.77, 3.15, 3.15, 3.15, 3.15, 3.16, 3.16]}, "next_atom_beyond_those_A": 4.46, "Voronoi_volume_A3": 16.0, "from_the_nearest_Mo_site_A": 0.0, "Bader_charge_e": 0.61}, "emptiest_Mo_site_before_it_was_emptied": {"neighbours_A": {"Mo": [2.73, 2.73, 2.73, 2.73, 2.73, 2.73, 2.73, 2.73, 3.15, 3.15, 3.15, 3.15, 3.15, 3.15]}, "next_atom_beyond_those_A": 4.46, "Voronoi_volume_A3": 15.6}, "nearest_atom_to_that_site_now_A": 2.7, "Ta_to_that_A": 5.22, "over_the_lowest_form_eV": {"r²SCAN": 0.0}}, {"form": "B", "Ta": {"neighbours_A": {"Mo": [2.75, 2.75, 2.75, 2.75, 2.75, 2.75, 2.76, 2.76, 3.15, 3.15, 3.15, 3.15, 3.16, 3.16]}, "next_atom_beyond_those_A": 4.45, "Voronoi_volume_A3": 15.9, "from_the_nearest_Mo_site_A": 0.01, "Bader_charge_e": 0.62}, "emptiest_Mo_site_before_it_was_emptied": {"neighbours_A": {"Mo": [2.73, 2.73, 2.73, 2.73, 2.73, 2.73, 2.73, 2.73, 3.15, 3.15, 3.15, 3.15, 3.15, 3.15]}, "next_atom_beyond_those_A": 4.46, "Voronoi_volume_A3": 15.6}, "nearest_atom_to_that_site_now_A": 2.7, "Ta_to_that_A": 4.44, "over_the_lowest_form_eV": {"r²SCAN": 0.01}}, {"form": "C", "Ta": {"neighbours_A": {"Mo": [2.75, 2.75, 2.75, 2.75, 2.75, 2.75, 2.76, 2.76, 3.15, 3.15, 3.15, 3.16, 3.16, 3.16]}, "next_atom_beyond_those_A": 4.45, "Voronoi_volume_A3": 16.0, "from_the_nearest_Mo_site_A": 0.01, "Bader_charge_e": 0.61}, "emptiest_Mo_site_before_it_was_emptied": {"neighbours_A": {"Mo": [2.73, 2.73, 2.73, 2.73, 2.73, 2.73, 2.73, 2.73, 3.15, 3.15, 3.15, 3.15, 3.15, 3.15]}, "next_atom_beyond_those_A": 4.46, "Voronoi_volume_A3": 15.6}, "nearest_atom_to_that_site_now_A": 2.68, "Ta_to_that_A": 5.45, "over_the_lowest_form_eV": {"r²SCAN": 0.05}}, {"form": "D", "Ta": {"neighbours_A": {"Mo": [2.73, 2.73, 2.73, 2.76, 2.77, 2.77, 2.82, 3.1, 3.1, 3.1, 3.19, 3.19, 3.19]}, "next_atom_beyond_those_A": 4.37, "Voronoi_volume_A3": 17.7, "from_the_nearest_Mo_site_A": 0.08, "Bader_charge_e": 0.65}, "emptiest_Mo_site_before_it_was_emptied": {"neighbours_A": {"Mo": [2.73, 2.73, 2.73, 2.73, 2.73, 2.73, 2.73, 2.73, 3.15, 3.15, 3.15, 3.15, 3.15, 3.15]}, "next_atom_beyond_those_A": 4.46, "Voronoi_volume_A3": 15.6}, "nearest_atom_to_that_site_now_A": 2.65, "Ta_to_that_A": 2.65, "over_the_lowest_form_eV": {"r²SCAN": 0.06}}], "lowest_form_over_the_lowest_state_of_Ta_here_eV": {"r²SCAN": 3.06, "PBEsol": 2.98, "RPBE": 2.76}, "main_hops": [{"hop": 1, "between_forms": ["D", "D"], "atoms_that_move_A": [["Ta", 2.56]], "Ta_at_the_top": {"neighbours_A": {"Mo": [2.7, 2.7, 2.7, 2.7, 2.7, 2.7]}, "next_atom_beyond_those_A": 3.39, "Voronoi_volume_A3": 19.8, "Bader_charge_e": 0.66}, "top_over_its_two_ends_eV": {"r²SCAN": [1.34, 1.34]}, "top_over_the_lowest_form_eV": {"r²SCAN": 1.4}}, {"hop": 2, "between_forms": ["B", "D"], "atoms_that_move_A": [["Mo", 2.68]], "Mo_at_the_top": {"neighbours_A": {"Mo": [2.65, 2.66, 2.66, 2.7, 2.71, 2.71]}, "next_atom_beyond_those_A": 3.19, "Voronoi_volume_A3": 19.3, "Bader_charge_e": 0.11}, "top_over_its_two_ends_eV": {"r²SCAN": [1.41, 1.37]}, "top_over_the_lowest_form_eV": {"r²SCAN": 1.42}}], "lowest_route_in_any_direction": {"hops_in_a_repeat": 7, "repeat_A": 2.74, "highest_hop": 2, "migration_barrier_eV": {"r²SCAN": 1.42, "PBEsol": 1.32, "RPBE": 1.26}}}, {"defect": "Ta as an interstitial, or on a site beside an interstitial Mo atom", "not_calculated": "The learned potential put this defect's forms, and any routes that it found, over 1 eV above another's."}], "at_the_boundary": [{"defect": "Ta on a site", "searched": {"PET-MAD": {"starts": 33, "forms": 17}, "r²SCAN": {"forms": 2}}, "forms": [{"form": "A", "Ta": {"height_A": 0.78, "neighbours_A": {"Mo": [2.65, 2.82, 2.94, 2.94, 3.05, 3.1, 3.1, 3.11, 3.27, 3.27, 3.29, 3.29, 3.49, 3.52, 3.52, 3.54]}, "next_atom_beyond_those_A": 3.98, "Voronoi_volume_A3": 20.1, "from_the_nearest_Mo_site_A": 0.25, "Bader_charge_e": 0.76}, "over_the_lowest_form_eV": {"r²SCAN": 0.0}}], "lowest_form_over_the_lowest_state_of_Ta_here_eV": {"r²SCAN": 0.0, "PBEsol": 0.0, "RPBE": 0.0}}, {"defect": "Ta in place of Mo, with one Mo vacancy", "searched": {"PET-MAD": {"starts": 292, "forms": 286, "paths": 1077}, "r²SCAN": {"forms": 28, "paths": 15, "further_tops_looked_at": 24}}, "forms": [{"form": "A", "Ta": {"height_A": 0.94, "neighbours_A": {"Mo": [2.85, 2.95, 2.95, 3.04, 3.1, 3.1, 3.2, 3.2, 3.21, 3.21, 3.27, 3.27, 3.3, 3.31, 3.54]}, "next_atom_beyond_those_A": 3.87, "Voronoi_volume_A3": 20.9, "from_the_nearest_Mo_site_A": 0.78, "Bader_charge_e": 0.75}, "emptiest_Mo_site_before_it_was_emptied": {"height_A": 0.89, "neighbours_A": {"Mo": [2.59, 2.62, 2.63, 2.63, 2.64, 2.64, 2.76, 2.81, 2.97, 3.21, 3.21]}, "next_atom_beyond_those_A": 3.73, "Voronoi_volume_A3": 15.7}, "nearest_atom_to_that_site_now_A": 2.11, "Ta_to_that_A": 2.11, "over_the_lowest_form_eV": {"r²SCAN": 0.0}}, {"form": "B", "Ta": {"height_A": 0.52, "neighbours_A": {"Mo": [2.95, 3.03, 3.03, 3.09, 3.09, 3.1, 3.1, 3.2, 3.2, 3.21, 3.21, 3.22, 3.26, 3.26, 3.64, 3.75]}, "next_atom_beyond_those_A": 4.38, "Voronoi_volume_A3": 21.2, "from_the_nearest_Mo_site_A": 0.54, "Bader_charge_e": 0.74}, "emptiest_Mo_site_before_it_was_emptied": {"height_A": 0.49, "neighbours_A": {"Mo": [2.55, 2.56, 2.62, 2.63, 2.63, 2.65, 2.65, 2.83, 2.92, 3.11, 3.11]}, "next_atom_beyond_those_A": 4.13, "Voronoi_volume_A3": 14.7}, "nearest_atom_to_that_site_now_A": 2.32, "Ta_to_that_A": 2.38, "over_the_lowest_form_eV": {"r²SCAN": 0.0}}, {"form": "C", "Ta": {"height_A": 0.42, "neighbours_A": {"Mo": [2.66, 2.69, 2.73, 2.73, 2.77, 2.77, 2.89, 3.06, 3.06, 3.19, 3.23, 3.33, 3.33]}, "next_atom_beyond_those_A": 3.65, "Voronoi_volume_A3": 17.2, "from_the_nearest_Mo_site_A": 1.53, "Bader_charge_e": 0.6}, "emptiest_Mo_site_before_it_was_emptied": {"height_A": 0.89, "neighbours_A": {"Mo": [2.59, 2.62, 2.63, 2.63, 2.64, 2.64, 2.76, 2.81, 2.97, 3.21, 3.21]}, "next_atom_beyond_those_A": 3.73, "Voronoi_volume_A3": 15.7}, "nearest_atom_to_that_site_now_A": 1.62, "Ta_to_that_A": 1.62, "host_atoms_well_off_their_sites": 3, "over_the_lowest_form_eV": {"r²SCAN": 0.9}}, {"form": "D", "Ta": {"height_A": 0.82, "neighbours_A": {"Mo": [2.64, 2.69, 2.69, 2.7, 2.7, 2.7, 2.7, 2.82, 2.96, 3.25, 3.26]}, "next_atom_beyond_those_A": 3.54, "Voronoi_volume_A3": 16.2, "from_the_nearest_Mo_site_A": 0.09, "Bader_charge_e": 0.48}, "emptiest_Mo_site_before_it_was_emptied": {"height_A": 0.89, "neighbours_A": {"Mo": [2.59, 2.62, 2.63, 2.63, 2.64, 2.64, 2.76, 2.81, 2.97, 3.21, 3.21]}, "next_atom_beyond_those_A": 3.73, "Voronoi_volume_A3": 15.7}, "nearest_atom_to_that_site_now_A": 2.08, "Ta_to_that_A": 4.45, "host_atoms_well_off_their_sites": 1, "over_the_lowest_form_eV": {"r²SCAN": 0.99}}, {"form": "E", "Ta": {"height_A": 0.67, "neighbours_A": {"Mo": [2.57, 2.57, 2.68, 2.72, 2.76, 2.78, 2.89, 3.06, 3.07, 3.21]}, "next_atom_beyond_those_A": 3.39, "Voronoi_volume_A3": 17.5, "from_the_nearest_Mo_site_A": 0.33, "Bader_charge_e": 0.44}, "emptiest_Mo_site_before_it_was_emptied": {"height_A": 0.49, "neighbours_A": {"Mo": [2.55, 2.56, 2.62, 2.63, 2.63, 2.65, 2.65, 2.83, 2.92, 3.11, 3.11]}, "next_atom_beyond_those_A": 4.13, "Voronoi_volume_A3": 14.7}, "nearest_atom_to_that_site_now_A": 2.32, "Ta_to_that_A": 2.32, "over_the_lowest_form_eV": {"r²SCAN": 1.0}}, {"form": "F", "Ta": {"height_A": 2.2, "neighbours_A": {"Mo": [2.58, 2.63, 2.66, 2.74, 2.77, 2.79, 3.01, 3.06, 3.1, 3.15]}, "next_atom_beyond_those_A": 3.39, "Voronoi_volume_A3": 17.4, "from_the_nearest_Mo_site_A": 0.13, "Bader_charge_e": 0.45}, "emptiest_Mo_site_before_it_was_emptied": {"height_A": 0.89, "neighbours_A": {"Mo": [2.59, 2.62, 2.63, 2.63, 2.64, 2.64, 2.76, 2.81, 2.97, 3.21, 3.21]}, "next_atom_beyond_those_A": 3.73, "Voronoi_volume_A3": 15.7}, "nearest_atom_to_that_site_now_A": 2.08, "Ta_to_that_A": 2.52, "host_atoms_well_off_their_sites": 2, "over_the_lowest_form_eV": {"r²SCAN": 1.09}}, {"form": "G", "Ta": {"height_A": 1.32, "neighbours_A": {"Mo": [2.52, 2.55, 2.65, 2.68, 2.69, 2.75, 2.95, 2.98, 3.05, 3.13]}, "next_atom_beyond_those_A": 3.26, "Voronoi_volume_A3": 16.2, "from_the_nearest_Mo_site_A": 0.62, "Bader_charge_e": 0.4}, "emptiest_Mo_site_before_it_was_emptied": {"height_A": 2.27, "neighbours_A": {"Mo": [2.64, 2.64, 2.64, 2.68, 2.71, 2.71, 2.83, 2.92, 3.07, 3.17, 3.17, 3.19, 3.19]}, "next_atom_beyond_those_A": 3.83, "Voronoi_volume_A3": 16.2}, "nearest_atom_to_that_site_now_A": 1.5, "Ta_to_that_A": 2.3, "host_atoms_well_off_their_sites": 3, "over_the_lowest_form_eV": {"r²SCAN": 1.39}}], "main_hops": [{"hop": 1, "between_forms": ["D", "C"], "atoms_that_move_A": [["Ta", 1.55], ["Mo", 1.33], ["Mo", 1.09]], "Ta_at_the_top": {"height_A": 0.5, "neighbours_A": {"Mo": [2.47, 2.53, 2.76, 2.77, 2.79, 2.79, 2.96, 2.97, 3.08, 3.12]}, "next_atom_beyond_those_A": 3.47, "Voronoi_volume_A3": 16.8, "Bader_charge_e": 0.48}, "top_over_its_two_ends_eV": {"r²SCAN": [0.76, 0.85]}, "top_over_the_lowest_form_eV": {"r²SCAN": 1.75}}, {"hop": 2, "between_forms": ["F", "G"], "atoms_that_move_A": [["Ta", 2.18], ["Mo", 1.34]], "Ta_at_the_top": {"height_A": 1.71, "neighbours_A": {"Mo": [2.44, 2.48, 2.69, 2.71, 2.88, 2.99]}, "next_atom_beyond_those_A": 3.15, "Voronoi_volume_A3": 18.1, "Bader_charge_e": 0.44}, "top_over_its_two_ends_eV": {"r²SCAN": [0.93, 0.63]}, "top_over_the_lowest_form_eV": {"r²SCAN": 2.02}}, {"hop": 3, "between_forms": ["D", "G"], "atoms_that_move_A": [["Mo", 2.34], ["Mo", 1.35], ["Mo", 1.06]], "Mo_at_the_top": {"height_A": 1.74, "neighbours_A": {"Mo": [2.38, 2.41]}, "next_atom_beyond_those_A": 2.65, "Voronoi_volume_A3": 17.2, "Bader_charge_e": -0.09}, "top_over_its_two_ends_eV": {"r²SCAN": [1.05, 0.65]}, "top_over_the_lowest_form_eV": {"r²SCAN": 2.04}}, {"hop": 4, "between_forms": ["D", "E"], "atoms_that_move_A": [["Mo", 2.93], ["Mo", 2.36], ["Mo", 2.07]], "Mo_at_the_top": {"height_A": 1.38, "neighbours_A": {"Mo": [2.4, 2.48, 2.57, 2.6]}, "next_atom_beyond_those_A": 2.88, "Voronoi_volume_A3": 17.0, "Bader_charge_e": -0.12}, "top_over_its_two_ends_eV": {"r²SCAN": [1.71, 1.69]}, "top_over_the_lowest_form_eV": {"r²SCAN": 2.7}}], "lowest_route_along_[1-10]": {"hops_in_a_repeat": 14, "repeat_A": {"[1-10]": 4.46, "[33-1]": 0.0}, "highest_hop": 3, "migration_barrier_eV": {"r²SCAN": 2.04, "PBEsol": 2.03, "RPBE": 1.96}}, "lowest_route_along_[33-1]": {"hops_in_a_repeat": 22, "repeat_A": {"[1-10]": 0.0, "[33-1]": 6.87}, "highest_hop": 4, "migration_barrier_eV": {"r²SCAN": 2.7, "PBEsol": 2.67, "RPBE": 2.56}}}, {"defect": "Ta as an interstitial, or on a site beside an interstitial Mo atom", "searched": {"PET-MAD": {"starts": 235, "forms": 107, "paths": 1636}, "r²SCAN": {"forms": 24, "paths": 10, "further_tops_looked_at": 51}}, "forms": [{"form": "A", "Ta": {"height_A": 0.48, "neighbours_A": {"Mo": [2.68, 2.99, 3.06, 3.11, 3.11, 3.14, 3.14, 3.18, 3.18, 3.22, 3.22, 3.33, 3.36, 3.36, 3.38, 3.38, 3.38]}, "next_atom_beyond_those_A": 3.79, "Voronoi_volume_A3": 20.2, "from_the_nearest_Mo_site_A": 0.56, "Bader_charge_e": 0.87}, "Mo_atom_farthest_off_a_site": {"height_A": 0.53, "neighbours_A": {"Mo": [2.48, 2.53, 2.56, 2.57, 2.74, 2.8, 2.82, 3.09, 3.1]}, "next_atom_beyond_those_A": 3.22, "Voronoi_volume_A3": 16.1, "from_the_nearest_Mo_site_A": 1.34}, "Ta_to_that_A": 3.22, "host_atoms_well_off_their_sites": 2, "over_the_lowest_form_eV": {"r²SCAN": 0.0}}, {"form": "B", "Ta": {"height_A": 0.88, "neighbours_A": {"Mo": [2.65, 2.66, 2.67, 2.71, 2.72, 2.73, 2.79, 2.85, 2.86, 3.01, 3.18, 3.21, 3.24]}, "next_atom_beyond_those_A": 4.3, "Voronoi_volume_A3": 15.5, "from_the_nearest_Mo_site_A": 0.05, "Bader_charge_e": 0.51}, "Mo_atom_farthest_off_a_site": {"height_A": 0.54, "neighbours_A": {"Mo": [2.46, 2.53, 2.57, 2.57, 2.72, 2.81, 2.82]}, "next_atom_beyond_those_A": 3.11, "Voronoi_volume_A3": 16.2, "from_the_nearest_Mo_site_A": 1.34}, "Ta_to_that_A": 4.38, "host_atoms_well_off_their_sites": 3, "over_the_lowest_form_eV": {"r²SCAN": 0.9}}, {"form": "C", "Ta": {"height_A": 1.25, "neighbours_A": {"Mo": [2.63, 2.66, 2.69, 2.69, 2.81, 2.83, 2.87, 3.05, 3.07, 3.11, 3.12, 3.13, 3.2]}, "next_atom_beyond_those_A": 4.2, "Voronoi_volume_A3": 16.4, "from_the_nearest_Mo_site_A": 0.31, "Bader_charge_e": 0.54}, "Mo_atom_farthest_off_a_site": {"height_A": 0.99, "neighbours_A": {"Mo": [2.46, 2.54, 2.54, 2.61, 2.73, 2.77, 2.85, 3.04]}, "next_atom_beyond_those_A": 3.16, "Voronoi_volume_A3": 16.1, "from_the_nearest_Mo_site_A": 1.41}, "Ta_to_that_A": 4.2, "host_atoms_well_off_their_sites": 3, "over_the_lowest_form_eV": {"r²SCAN": 1.0}}, {"form": "D", "Ta": {"height_A": 0.52, "neighbours_A": {"Mo": [2.55, 2.58, 2.63, 2.64, 2.73, 2.84, 2.85, 3.05, 3.09]}, "next_atom_beyond_those_A": 3.3, "Voronoi_volume_A3": 16.9, "from_the_nearest_Mo_site_A": 1.27, "Bader_charge_e": 0.53}, "Mo_atom_farthest_off_a_site": {"height_A": 0.5, "neighbours_A": {"Mo": [2.51, 2.52, 2.57, 2.77, 2.78, 2.79], "Ta": [2.55]}, "next_atom_beyond_those_A": 3.14, "Voronoi_volume_A3": 16.2, "from_the_nearest_Mo_site_A": 1.5}, "Ta_to_that_A": 2.55, "host_atoms_well_off_their_sites": 1, "over_the_lowest_form_eV": {"r²SCAN": 1.18}}, {"form": "E", "Ta": {"height_A": 0.97, "neighbours_A": {"Mo": [2.56, 2.59, 2.6, 2.68, 2.72, 2.8, 2.89, 2.99, 3.16]}, "next_atom_beyond_those_A": 3.32, "Voronoi_volume_A3": 16.9, "from_the_nearest_Mo_site_A": 1.36, "Bader_charge_e": 0.54}, "Mo_atom_farthest_off_a_site": {"height_A": 0.98, "neighbours_A": {"Mo": [2.49, 2.53, 2.58, 2.72, 2.78, 2.83], "Ta": [2.56]}, "next_atom_beyond_those_A": 3.12, "Voronoi_volume_A3": 16.3, "from_the_nearest_Mo_site_A": 1.55}, "Ta_to_that_A": 2.56, "host_atoms_well_off_their_sites": 1, "over_the_lowest_form_eV": {"r²SCAN": 1.37}}, {"form": "F", "Ta": {"height_A": 0.58, "neighbours_A": {"Mo": [2.61, 2.66, 2.67, 2.68, 2.68, 2.69, 2.69, 2.88, 2.96, 3.14, 3.14]}, "next_atom_beyond_those_A": 4.14, "Voronoi_volume_A3": 15.7, "from_the_nearest_Mo_site_A": 0.1, "Bader_charge_e": 0.32}, "Mo_atom_farthest_off_a_site": {"height_A": 0.59, "neighbours_A": {"Mo": [2.31, 2.58, 2.59, 2.59, 2.6, 2.73, 2.85]}, "next_atom_beyond_those_A": 3.12, "Voronoi_volume_A3": 15.9, "from_the_nearest_Mo_site_A": 1.62}, "Ta_to_that_A": 4.57, "host_atoms_well_off_their_sites": 2, "over_the_lowest_form_eV": {"r²SCAN": 1.86}}], "main_hops": [{"hop": 1, "between_forms": ["one that isn't listed", "E"], "atoms_that_move_A": [["Mo", 2.0], ["Ta", 1.54]], "Ta_at_the_top": {"height_A": 1.94, "neighbours_A": {"Mo": [2.46, 2.64, 2.65, 2.66, 2.71, 2.89, 2.97, 3.1, 3.11, 3.16, 3.16, 3.24]}, "next_atom_beyond_those_A": 3.92, "Voronoi_volume_A3": 16.9, "Bader_charge_e": 0.51}, "top": "Its higher end, as no barrier was found between the two.", "top_over_the_lowest_form_eV": {"r²SCAN": 1.83}}, {"hop": 2, "between_forms": ["D", "E"], "atoms_that_move_A": [["Mo", 1.51], ["Ta", 1.5], ["Mo", 1.49]], "Ta_at_the_top": {"height_A": 0.43, "neighbours_A": {"Mo": [2.4, 2.41]}, "next_atom_beyond_those_A": 2.7, "Voronoi_volume_A3": 16.2, "Bader_charge_e": 0.42}, "top_over_its_two_ends_eV": {"r²SCAN": [0.72, 0.52]}, "top_over_the_lowest_form_eV": {"r²SCAN": 1.9}}, {"hop": 3, "between_forms": ["C", "C"], "atoms_that_move_A": [["Mo", 2.0], ["Mo", 1.27], ["Mo", 1.27]], "Mo_at_the_top": {"height_A": 1.11, "neighbours_A": {"Mo": [2.39, 2.52, 2.56, 2.77, 2.85, 2.86], "Ta": [2.47]}, "next_atom_beyond_those_A": 3.18, "Voronoi_volume_A3": 16.1, "Bader_charge_e": -0.36}, "top_over_its_two_ends_eV": {"r²SCAN": [0.93, 0.93]}, "top_over_the_lowest_form_eV": {"r²SCAN": 1.93}}, {"hop": 4, "between_forms": ["one that isn't listed", "one that isn't listed"], "atoms_that_move_A": [["Mo", 2.36], ["Mo", 2.28], ["Ta", 2.22], ["Mo", 0.93]], "Ta_at_the_top": {"height_A": 2.1, "neighbours_A": {"Mo": [2.48, 2.62, 2.62, 2.7, 2.74, 2.83, 2.95, 2.96, 3.22, 3.23, 3.26, 3.27]}, "next_atom_beyond_those_A": 4.04, "Voronoi_volume_A3": 16.6, "Bader_charge_e": 0.48}, "top_over_the_lowest_form_eV": {"r²SCAN": 3.68}}, {"hop": 5, "between_forms": ["F", "B"], "atoms_that_move_A": [["Mo", 2.72], ["Ta", 2.64], ["Mo", 1.71], ["Mo", 1.67]], "Ta_at_the_top": {"height_A": 0.46, "neighbours_A": {"Mo": [2.56, 2.64, 2.65, 2.73, 2.74, 2.78, 2.84, 2.86, 2.97, 2.99, 3.12]}, "next_atom_beyond_those_A": 4.06, "Voronoi_volume_A3": 16.2, "Bader_charge_e": 0.43}, "top_over_its_two_ends_eV": {"r²SCAN": [1.87, 2.82]}, "top_over_the_lowest_form_eV": {"r²SCAN": 3.72}}], "lowest_route_along_[1-10]": {"hops_in_a_repeat": 9, "repeat_A": {"[1-10]": 4.46, "[33-1]": 0.0}, "highest_hop": 3, "migration_barrier_eV": {"r²SCAN": 1.93, "PBEsol": 1.94, "RPBE": 1.89}}, "lowest_route_along_[33-1]": {"hops_in_a_repeat": 10, "repeat_A": {"[1-10]": 4.46, "[33-1]": 6.87}, "highest_hop": 5, "migration_barrier_eV": {"r²SCAN": 3.72, "PBEsol": 3.73, "RPBE": 3.53}}}], "result": {"in the perfect crystal": {"carried_in_r²SCAN_by": "Ta in place of Mo, with one Mo vacancy", "activation_energy_eV": {"r²SCAN": 4.49, "PBEsol": 4.29, "RPBE": 4.02}}, "along [1-10]": {"carried_in_r²SCAN_by": "Ta as an interstitial, or on a site beside an interstitial Mo atom", "activation_energy_eV": {"r²SCAN": 2.09, "PBEsol": 2.03, "RPBE": 1.98}}, "along [33-1]": {"carried_in_r²SCAN_by": "Ta in place of Mo, with one Mo vacancy", "activation_energy_eV": {"r²SCAN": 3.4, "PBEsol": 3.33, "RPBE": 3.2}}, "segregation_energy_eV_negative_if_bound": {"r²SCAN": -0.21, "PBEsol": -0.25, "RPBE": -0.2}, "easiest_top_over_the_lowest_state_in_the_perfect_crystal_eV": {"r²SCAN": 1.89, "PBEsol": 1.78, "RPBE": 1.78}, "easiest_direction_less_the_perfect_crystal_eV": {"r²SCAN": -2.4, "PBEsol": -2.27, "RPBE": -2.04}, "agreement": "The methods agree on the sign. In r²SCAN, PBEsol and RPBE the activation energy is lower along the boundary. They span 0.36 eV, or 15% of the largest.", "with_the_segregation_energy_counted": {"about": "That difference plus the segregation energy is the change in the activation energy of the flux of Ta, while it's dilute and in equilibrium with the perfect crystal. A strongly bound one soon fills its sites, and then gains less.", "easiest_direction_less_the_perfect_crystal_eV": {"r²SCAN": -2.6, "PBEsol": -2.52, "RPBE": -2.24}, "agreement": "The methods agree on the sign. In r²SCAN, PBEsol and RPBE that flux has a lower activation energy along the boundary. They span 0.36 eV, or 14% of the largest."}, "log10_rates": {"about": "The common logarithm of (kT/h) exp(−E/kT), per second, with that activation energy as E. The prefactor is assumed, and entropies and correlation are left out, so it may be off by a few powers of ten.", "at_100_C": {"easiest direction": {"r²SCAN": -15.3, "PBEsol": -14.5, "RPBE": -13.9, "spread": 1.4}, "perfect crystal": {"r²SCAN": -47.8, "PBEsol": -45.1, "RPBE": -41.4, "spread": 6.4}}, "at_400_C": {"easiest direction": {"r²SCAN": -2.5, "PBEsol": -2.1, "RPBE": -1.7, "spread": 0.8}, "perfect crystal": {"r²SCAN": -20.5, "PBEsol": -19.0, "RPBE": -17.0, "spread": 3.5}}}}, "structures": {"of": "Ta as an interstitial, or on a site beside an interstitial Mo atom, at the boundary, relaxed in r²SCAN", "cell_A": [[4.4559, 6.867, 0.0], [-4.4559, 6.867, 0.0], [0.0, 0.0, 28.1964]], "boundary_at_z_A": 14.1, "symbols": "Mo Mo Mo Mo Mo Mo Mo Mo Mo Mo Mo Mo Mo Mo Mo Mo Mo Mo Mo Mo Mo Mo Mo Mo Mo Mo Mo Mo Mo Mo Mo Mo Mo Mo Mo Mo Mo Mo Mo Mo Mo Mo Mo Mo Mo Mo Mo Mo Mo Mo Mo Mo Mo Mo Mo Mo Mo Mo Mo Mo Mo Mo Mo Mo Mo Mo Mo Mo Mo Mo Mo Mo Mo Mo Mo Mo Mo Mo Mo Mo Mo Mo Mo Mo Mo Mo Mo Mo Mo Mo Mo Mo Mo Mo Mo Mo Mo Mo Mo Mo Mo Mo Mo Mo Mo Mo Mo Mo Ta", "lowest_form_A": [[1.11, 2.81, 0.49], [3.34, 4.98, 0.5], [1.11, 0.24, 1.03], [3.34, 2.45, 1.87], [3.34, 0.03, 26.59], [1.11, 4.84, 27.13], [3.34, 2.54, 27.31], [1.11, 9.68, 0.49], [3.34, 11.85, 0.5], [1.11, 7.11, 1.03], [3.34, 9.32, 1.87], [3.34, 6.89, 26.59], [1.11, 11.71, 27.13], [3.34, 9.41, 27.31], [1.12, 4.7, 2.19], [3.34, 6.81, 2.62], [1.11, 2.09, 3.3], [3.34, 4.31, 3.72], [1.11, 6.46, 4.2], [3.34, 1.75, 4.78], [1.11, 3.94, 5.25], [3.34, 6.11, 5.73], [1.12, 1.4, 6.28], [3.34, 3.58, 6.77], [1.11, 5.74, 7.27], [3.34, 1.04, 7.8], [1.12, 3.21, 8.31], [3.34, 5.39, 8.8], [1.12, 0.69, 9.32], [3.34, 2.87, 9.84], [1.11, 5.03, 10.29], [3.34, 0.35, 10.85], [1.12, 2.49, 11.37], [3.34, 4.74, 11.84], [1.01, 6.87, 12.34], [1.05, 4.34, 13.21], [3.34, 4.09, 14.63], [0.13, -0.34, 14.63], [2.1, 6.53, 14.63], [1.05, 4.36, 16.05], [3.34, 2.16, 16.33], [1.22, 0.04, 16.92], [3.34, 4.78, 17.4], [1.12, 2.54, 17.9], [3.34, 0.4, 18.4], [1.11, 5.08, 18.97], [3.34, 2.93, 19.41], [1.12, 0.75, 19.94], [3.34, 5.45, 20.44], [1.12, 3.29, 20.96], [3.34, 1.11, 21.44], [1.11, 5.82, 22.0], [3.34, 3.65, 22.48], [1.11, 1.48, 22.98], [3.34, 6.18, 23.5], [1.11, 4.03, 24.02], [3.34, 1.82, 24.45], [1.11, 6.55, 25.07], [3.34, 4.42, 25.53], [1.11, 2.18, 25.95], [1.12, 11.57, 2.19], [3.34, 13.68, 2.62], [1.12, 8.95, 3.3], [3.34, 11.17, 3.72], [1.11, 13.32, 4.2], [3.34, 8.62, 4.78], [1.12, 10.8, 5.25], [3.34, 12.98, 5.73], [1.11, 8.26, 6.28], [3.34, 10.44, 6.78], [1.12, 12.61, 7.27], [3.34, 7.9, 7.81], [1.11, 10.08, 8.31], [3.34, 12.24, 8.8], [1.11, 7.56, 9.32], [3.34, 9.7, 9.84], [1.12, 11.89, 10.29], [3.34, 7.2, 10.86], [1.11, 9.36, 11.37], [3.34, 11.55, 11.8], [1.22, 13.74, 12.34], [3.34, 8.8, 12.95], [1.18, 11.2, 13.21], [3.34, 10.7, 14.63], [1.01, 8.81, 14.63], [3.34, 2.13, 12.93], [1.18, 11.23, 16.05], [3.34, 8.83, 16.31], [1.01, 6.91, 16.92], [3.34, 11.6, 17.45], [1.11, 9.41, 17.9], [3.34, 7.24, 18.4], [1.12, 11.95, 18.97], [3.34, 9.76, 19.41], [1.11, 7.62, 19.94], [3.34, 12.31, 20.45], [1.11, 10.15, 20.96], [3.34, 7.97, 21.44], [1.12, 12.69, 22.0], [3.34, 10.51, 22.47], [1.11, 8.35, 22.98], [3.34, 13.05, 23.5], [1.12, 10.89, 24.02], [3.34, 8.69, 24.44], [1.11, 13.42, 25.07], [3.34, 11.28, 25.53], [1.11, 9.04, 25.94], [1.21, 1.95, 14.63], [3.34, 13.38, 14.58]], "top_of_the_easiest_route_A": [[1.11, 2.81, 0.49], [3.34, 4.98, 0.5], [1.11, 0.24, 1.03], [3.34, 2.45, 1.87], [3.34, 0.03, 26.59], [1.11, 4.84, 27.13], [3.34, 2.54, 27.31], [1.11, 9.68, 0.49], [3.34, 11.85, 0.5], [1.11, 7.11, 1.03], [3.34, 9.32, 1.87], [3.34, 6.89, 26.59], [1.11, 11.71, 27.13], [3.34, 9.41, 27.31], [1.12, 4.68, 2.19], [3.34, 6.78, 2.6], [1.11, 2.03, 3.29], [3.34, 4.25, 3.71], [1.12, 6.39, 4.2], [3.34, 1.66, 4.76], [1.12, 3.84, 5.24], [3.34, 6.01, 5.7], [1.12, 1.28, 6.28], [3.34, 3.45, 6.75], [1.11, 5.61, 7.26], [3.34, 0.89, 7.77], [1.11, 3.06, 8.3], [3.34, 5.2, 8.71], [1.12, 0.52, 9.3], [3.34, 2.62, 9.79], [1.1, 4.87, 10.27], [3.35, 0.14, 10.86], [1.09, 2.19, 11.4], [3.35, 4.32, 11.58], [3.34, 6.46, 12.99], [3.34, 1.94, 13.04], [1.19, 4.12, 13.1], [3.34, 4.19, 14.57], [1.09, 2.05, 14.76], [0.5, 6.61, 13.19], [1.11, 4.63, 15.95], [3.34, 2.4, 16.37], [1.14, 0.26, 16.89], [3.34, 4.91, 17.48], [1.11, 2.75, 17.91], [3.34, 0.58, 18.41], [1.11, 5.26, 18.95], [3.34, 3.09, 19.43], [1.12, 0.91, 19.94], [3.34, 5.6, 20.47], [1.11, 3.42, 20.96], [3.34, 1.24, 21.46], [1.11, 5.94, 22.0], [3.34, 3.76, 22.48], [1.11, 1.58, 22.98], [3.34, 6.27, 23.51], [1.11, 4.1, 24.02], [3.34, 1.89, 24.45], [1.11, 6.6, 25.08], [3.34, 4.46, 25.54], [1.11, 2.21, 25.94], [1.12, 11.55, 2.19], [3.34, 13.64, 2.61], [1.12, 8.9, 3.3], [3.34, 11.12, 3.71], [1.12, 13.26, 4.2], [3.34, 8.54, 4.76], [1.12, 10.71, 5.25], [3.34, 12.87, 5.72], [1.12, 8.14, 6.28], [3.34, 10.32, 6.76], [1.12, 12.48, 7.26], [3.34, 7.78, 7.75], [1.13, 9.93, 8.3], [3.34, 12.1, 8.77], [1.11, 7.38, 9.3], [3.34, 9.54, 9.82], [1.13, 11.74, 10.27], [3.35, 7.0, 10.66], [1.14, 9.05, 11.4], [3.34, 11.4, 11.71], [1.73, 13.48, 13.18], [3.34, 8.97, 13.09], [1.04, 10.98, 13.1], [3.34, 11.23, 14.49], [1.13, 8.92, 14.77], [3.34, 13.69, 15.31], [1.12, 11.49, 15.95], [3.34, 9.3, 16.36], [1.08, 7.12, 16.89], [3.34, 11.79, 17.45], [1.12, 9.61, 17.91], [3.34, 7.44, 18.42], [1.12, 12.13, 18.95], [3.34, 9.95, 19.43], [1.11, 7.77, 19.94], [3.34, 12.46, 20.46], [1.11, 10.29, 20.96], [3.34, 8.11, 21.46], [1.11, 12.81, 22.0], [3.34, 10.63, 22.48], [1.12, 8.45, 22.98], [3.34, 13.14, 23.51], [1.11, 10.97, 24.02], [3.34, 8.76, 24.45], [1.11, 13.47, 25.08], [3.34, 11.33, 25.54], [1.11, 9.08, 25.95], [-1.12, -0.08, 15.44]]}, "notes_on_the_results": {"doubts": ["For Ta in place of Mo, with one Mo vacancy, at the boundary: in this narrow cell it can travel through its periodic image, by a closed row of displaced atoms or by leaving a part of itself behind, which is no lone defect's route. Such forms, and the hops whose proposed paths do so, were set aside. ", "For Ta in place of Mo, with one Mo vacancy, at the boundary: at its highest point in either direction the two sides have sheared by 0.5 Å, which one defect couldn't do to a wide boundary, so that barrier may depend on the cell's width.", "For Ta in place of Mo, with one Mo vacancy, at the boundary: its highest hop along [33-1] moves 3 atoms at once, by 7.4 Å in all, in a cell only 8.2 Å wide, so its barrier may depend on that width.", "For Ta as an interstitial, or on a site beside an interstitial Mo atom, at the boundary: its highest hop along [33-1] moves 4 atoms at once, by 8.7 Å in all, in a cell only 8.2 Å wide, so its barrier may depend on that width."]}, "run_times": ["search for forms and paths on the learned potential PET-MAD, 36 runs (107 to 129 atoms): 2 to 3,267 s each on 8 vCPUs (AMD EPYC, Intel Xeon).", "search for forms and paths on the learned potential PET-MAD, 3 runs (107 to 109 atoms): 1,400 to 2,477 s each on 16 vCPUs (AMD EPYC, Intel Xeon).", "force constants on the learned potential PET-MAD, from which DFT's optimiser starts, 29 runs (107 to 109 atoms): 25 to 127 s each on 8 vCPUs (AMD EPYC, Intel Xeon).", "r²SCAN relaxations of forms, paths and saddles in the DFT code, 36 runs (107 to 109 atoms): 12 to 251 s each on one H100.", "r²SCAN single point, with a search for lower electronic states, in the DFT code, 30 runs (107 to 128 atoms): 33 to 47 s each on one H100.", "PBEsol stresses of the perfect crystal, for its lattice, in the DFT code (1 atoms): 5 s on 16 vCPUs (AMD EPYC).", "PBEsol single point, with a search for lower electronic states, in the DFT code, 12 runs (107 to 109 atoms): 428 to 621 s each on 8 vCPUs (AMD EPYC 9755, Intel Xeon).", "RPBE stresses of the perfect crystal, for its lattice, in the DFT code (1 atoms): 4 s on 16 vCPUs (AMD EPYC).", "RPBE single point, with a search for lower electronic states, in the DFT code, 12 runs (107 to 109 atoms): 466 to 650 s each on 8 vCPUs (AMD EPYC, AMD EPYC 9755).", "r²SCAN single point, with a search for lower electronic states, in the DFT code (108 atoms): 41 s on one H200.", "r²SCAN relaxations of forms, paths and saddles in the DFT code, 8 runs (127 to 128 atoms): 218 to 1,618 s each on 8 vCPUs (AMD EPYC, AMD EPYC 9755, Intel Xeon 6975P-C).", "PBEsol single point, with a search for lower electronic states, in the DFT code, 5 runs (127 to 128 atoms): 22 to 30 s each on one H100.", "RPBE single point, with a search for lower electronic states, in the DFT code, 5 runs (127 to 128 atoms): 17 to 29 s each on one H100.", "r²SCAN single point, with a search for lower electronic states, in the DFT code (128 atoms): 265 s on 16 vCPUs (AMD EPYC).", "PBEsol single point, with a search for lower electronic states, in the DFT code (128 atoms): 143 s on 16 vCPUs (AMD EPYC).", "RPBE single point, with a search for lower electronic states, in the DFT code (128 atoms): 108 s on 16 vCPUs (AMD EPYC)."]}